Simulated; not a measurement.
{"series": "Responses to fields and strains: ZrO2 with 2n Ga on cation sites and n anion vacancies, in a cell of 32 formula units, as a (001) film at -2% strain", "what_changes": "the number n", "about": "These values are gathered from the members' own records, and the series may have further members that aren't given here. A pair of members is compared in the methods that have both. The methods disagree on it if two put it in opposite orders, each by more than any stated margin, and it's otherwise too close to tell if one is within that margin. Signs are counted likewise. A percentage is null where the mean size is within the margin. Agreement between methods doesn't show that they're right.", "quantities": [{"quantity": "the polar phase's static permittivity normal to the film", "methods_and_checks": ["DFT, for one domain at 0 K, from structures that the learned potential PET-MAD proposed. Each functional has its own relaxations. Against measurements, the static permittivity of stress-free cells in r²SCAN+rVV10 had errors of −31 to +145% (8 values) in HfO2 and its alloys and −11 to +27% (6 values) in ZrO2 and its alloys."], "members": [{"member": "n = 0 (Zr32O64)", "r²SCAN+rVV10": 25.7, "r²SCAN": 26.4, "PBEsol": 26.4, "LDA": 24.9}, {"member": "n = 1 (Zr30Ga2O63)", "r²SCAN+rVV10": 34.1, "r²SCAN": 35.2, "PBEsol": 35.9, "LDA": 35.0}, {"member": "n = 2 (Zr28Ga4O62)", "note": "No value in r²SCAN+rVV10. It distorted past our own limits for counting it as that phase, or changed its variant."}], "agreement": {"margin": 0.3, "all methods": {"on_each_member's_sign": {"agree": 2, "disagree": 0}, "on_each_pair's_order": {"agree": 1, "disagree": 0}}, "r²SCAN against r²SCAN+rVV10": {"on_each_member's_sign": {"agree": 2, "disagree": 0}, "on_each_pair's_order": {"agree": 1, "disagree": 0}, "mean_difference": 0.9, "mean_absolute_difference_as_percent_of_the_mean_size": 3.0, "mean_absolute_difference_in_changes_between_members_as_percent_of_their_mean_size": 4.8}, "PBEsol against r²SCAN+rVV10": {"on_each_member's_sign": {"agree": 2, "disagree": 0}, "on_each_pair's_order": {"agree": 1, "disagree": 0}, "mean_difference": 1.25, "mean_absolute_difference_as_percent_of_the_mean_size": 4.2, "mean_absolute_difference_in_changes_between_members_as_percent_of_their_mean_size": 13.1}, "LDA against r²SCAN+rVV10": {"on_each_member's_sign": {"agree": 2, "disagree": 0}, "on_each_pair's_order": {"agree": 1, "disagree": 0}, "mean_difference": 0.05, "mean_absolute_difference_as_percent_of_the_mean_size": 2.8, "mean_absolute_difference_in_changes_between_members_as_percent_of_their_mean_size": 20.2}}}, {"quantity": "the polar phase's e33, in C/m²", "methods_and_checks": ["DFT, for one domain at 0 K, from structures that the learned potential PET-MAD proposed. Each functional has its own relaxations. Signs are for an axis along the polarisation, as counted from the fluorite structure. This quantity wasn't checked against measurements in HfO2 or ZrO2."], "members": [{"member": "n = 0 (Zr32O64)", "r²SCAN+rVV10": -0.98, "r²SCAN": -0.76, "PBEsol": -0.9, "LDA": -1.19}, {"member": "n = 1 (Zr30Ga2O63)", "r²SCAN+rVV10": -0.5, "r²SCAN": -0.3, "PBEsol": -0.34, "LDA": -0.68}, {"member": "n = 2 (Zr28Ga4O62)", "note": "No value in r²SCAN+rVV10. It distorted past our own limits for counting it as that phase, or changed its variant."}], "agreement": {"margin": 0.015, "all methods": {"on_each_member's_sign": {"agree": 2, "disagree": 0}, "on_each_pair's_order": {"agree": 1, "disagree": 0}}, "r²SCAN against r²SCAN+rVV10": {"on_each_member's_sign": {"agree": 2, "disagree": 0}, "on_each_pair's_order": {"agree": 1, "disagree": 0}, "mean_difference": 0.21, "mean_absolute_difference_as_percent_of_the_mean_size": 28.4, "mean_absolute_difference_in_changes_between_members_as_percent_of_their_mean_size": 4.2}, "PBEsol against r²SCAN+rVV10": {"on_each_member's_sign": {"agree": 2, "disagree": 0}, "on_each_pair's_order": {"agree": 1, "disagree": 0}, "mean_difference": 0.12, "mean_absolute_difference_as_percent_of_the_mean_size": 16.2, "mean_absolute_difference_in_changes_between_members_as_percent_of_their_mean_size": 16.7}, "LDA against r²SCAN+rVV10": {"on_each_member's_sign": {"agree": 2, "disagree": 0}, "on_each_pair's_order": {"agree": 1, "disagree": 0}, "mean_difference": -0.195, "mean_absolute_difference_as_percent_of_the_mean_size": 26.4, "mean_absolute_difference_in_changes_between_members_as_percent_of_their_mean_size": 6.2}}}, {"quantity": "the polar phase's d33 with its plane clamped, in pm/V", "methods_and_checks": ["DFT, for one domain at 0 K, from structures that the learned potential PET-MAD proposed. Each functional has its own relaxations. Signs are for an axis along the polarisation, as counted from the fluorite structure. This quantity wasn't checked against measurements in HfO2 or ZrO2."], "members": [{"member": "n = 0 (Zr32O64)", "r²SCAN+rVV10": -2.43, "r²SCAN": -1.87, "PBEsol": -2.28, "LDA": -2.91}, {"member": "n = 1 (Zr30Ga2O63)", "r²SCAN+rVV10": -1.24, "r²SCAN": -0.8, "PBEsol": -0.9, "LDA": -1.64}, {"member": "n = 2 (Zr28Ga4O62)", "note": "No value in r²SCAN+rVV10. It distorted past our own limits for counting it as that phase, or changed its variant."}], "agreement": {"margin": 0.05, "all methods": {"on_each_member's_sign": {"agree": 2, "disagree": 0}, "on_each_pair's_order": {"agree": 1, "disagree": 0}}, "r²SCAN against r²SCAN+rVV10": {"on_each_member's_sign": {"agree": 2, "disagree": 0}, "on_each_pair's_order": {"agree": 1, "disagree": 0}, "mean_difference": 0.5, "mean_absolute_difference_as_percent_of_the_mean_size": 27.2, "mean_absolute_difference_in_changes_between_members_as_percent_of_their_mean_size": 10.1}, "PBEsol against r²SCAN+rVV10": {"on_each_member's_sign": {"agree": 2, "disagree": 0}, "on_each_pair's_order": {"agree": 1, "disagree": 0}, "mean_difference": 0.245, "mean_absolute_difference_as_percent_of_the_mean_size": 13.4, "mean_absolute_difference_in_changes_between_members_as_percent_of_their_mean_size": 16.0}, "LDA against r²SCAN+rVV10": {"on_each_member's_sign": {"agree": 2, "disagree": 0}, "on_each_pair's_order": {"agree": 1, "disagree": 0}, "mean_difference": -0.44, "mean_absolute_difference_as_percent_of_the_mean_size": 24.0, "mean_absolute_difference_in_changes_between_members_as_percent_of_their_mean_size": 6.7}}}, {"quantity": "the tetragonal phase's static permittivity normal to the film, with its fourfold axis in the film's plane", "methods_and_checks": ["DFT, for one domain at 0 K, from structures that the learned potential PET-MAD proposed. Each functional has its own relaxations. Against measurements, the static permittivity of stress-free cells in r²SCAN+rVV10 had errors of −31 to +145% (8 values) in HfO2 and its alloys and −11 to +27% (6 values) in ZrO2 and its alloys."], "members": [{"member": "n = 0 (Zr32O64)", "r²SCAN+rVV10": 52.7, "r²SCAN": 59.8, "PBEsol": 56.1, "LDA": 45.2}, {"member": "n = 1 (Zr30Ga2O63)", "r²SCAN+rVV10": 43.8, "r²SCAN": 49.1, "PBEsol": 46.4, "LDA": 37.3}], "agreement": {"margin": 0.5, "all methods": {"on_each_member's_sign": {"agree": 2, "disagree": 0}, "on_each_pair's_order": {"agree": 1, "disagree": 0}}, "r²SCAN against r²SCAN+rVV10": {"on_each_member's_sign": {"agree": 2, "disagree": 0}, "on_each_pair's_order": {"agree": 1, "disagree": 0}, "mean_difference": 6.2, "mean_absolute_difference_as_percent_of_the_mean_size": 12.8, "mean_absolute_difference_in_changes_between_members_as_percent_of_their_mean_size": 20.2}, "PBEsol against r²SCAN+rVV10": {"on_each_member's_sign": {"agree": 2, "disagree": 0}, "on_each_pair's_order": {"agree": 1, "disagree": 0}, "mean_difference": 3.0, "mean_absolute_difference_as_percent_of_the_mean_size": 6.2, "mean_absolute_difference_in_changes_between_members_as_percent_of_their_mean_size": 9.0}, "LDA against r²SCAN+rVV10": {"on_each_member's_sign": {"agree": 2, "disagree": 0}, "on_each_pair's_order": {"agree": 1, "disagree": 0}, "mean_difference": -7.0, "mean_absolute_difference_as_percent_of_the_mean_size": 14.5, "mean_absolute_difference_in_changes_between_members_as_percent_of_their_mean_size": 11.2}}}, {"quantity": "the monoclinic phase's static permittivity normal to the film, with its long axis (when stress-free) along the film's normal and its twofold axis in the film's plane", "methods_and_checks": ["DFT, for one domain at 0 K, from structures that the learned potential PET-MAD proposed. Each functional has its own relaxations. Against measurements, the static permittivity of stress-free cells in r²SCAN+rVV10 had errors of −31 to +145% (8 values) in HfO2 and its alloys and −11 to +27% (6 values) in ZrO2 and its alloys."], "members": [{"member": "n = 0 (Zr32O64)", "r²SCAN+rVV10": 16.0, "r²SCAN": 16.2, "PBEsol": 16.4, "LDA": 15.6}, {"member": "n = 1 (Zr30Ga2O63)", "r²SCAN+rVV10": 16.4, "r²SCAN": 16.9, "PBEsol": 17.0, "LDA": 16.1}, {"member": "n = 2 (Zr28Ga4O62)", "r²SCAN+rVV10": 17.0, "r²SCAN": 17.0, "PBEsol": 17.4, "LDA": 16.7}], "agreement": {"margin": 0.2, "all methods": {"on_each_member's_sign": {"agree": 3, "disagree": 0}, "on_each_pair's_order": {"agree": 2, "disagree": 0, "too_close_to_tell": 1}}, "r²SCAN against r²SCAN+rVV10": {"on_each_member's_sign": {"agree": 3, "disagree": 0}, "on_each_pair's_order": {"agree": 2, "disagree": 0, "too_close_to_tell": 1}, "mean_difference": 0.233, "mean_absolute_difference_as_percent_of_the_mean_size": 1.4, "mean_absolute_difference_in_changes_between_members_as_percent_of_their_mean_size": 50.0}, "PBEsol against r²SCAN+rVV10": {"on_each_member's_sign": {"agree": 3, "disagree": 0}, "on_each_pair's_order": {"agree": 3, "disagree": 0}, "mean_difference": 0.467, "mean_absolute_difference_as_percent_of_the_mean_size": 2.8, "mean_absolute_difference_in_changes_between_members_as_percent_of_their_mean_size": 20.0}, "LDA against r²SCAN+rVV10": {"on_each_member's_sign": {"agree": 3, "disagree": 0}, "on_each_pair's_order": {"agree": 3, "disagree": 0}, "mean_difference": -0.333, "mean_absolute_difference_as_percent_of_the_mean_size": 2.0, "mean_absolute_difference_in_changes_between_members_as_percent_of_their_mean_size": 10.0}}}]}